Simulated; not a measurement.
{"defect": "Al in place of In", "passivant": "H", "place": "6.9 Å into the amorphous In₃GaZn₂O₈ from interface 1, amorphous In₃GaZn₂O₈ under amorphous HfO₂", "stack": "amorphous HfO₂ on amorphous In₃GaZn₂O₈", "series": ["H beside Al on the In site of amorphous In₃GaZn₂O₈ in a stack of amorphous HfO₂ on amorphous In₃GaZn₂O₈, by its depth at interface 1, amorphous In₃GaZn₂O₈ under amorphous HfO₂"], "model": "The clean cell has 260 atoms and is 11.0 × 11.0 Å in the plane. It repeats 14 Å of amorphous In₃GaZn₂O₈ and 12 Å of amorphous HfO₂, with no vacuum. The periodic stack has 14 Å of amorphous In₃GaZn₂O₈ and 12 Å of amorphous HfO₂, with two abrupt interfaces and no hydrogen. Both glasses were melted and quenched together, with walls to keep their cations from mixing, on the learned potential NEP89, and then annealed on the learned potential PET-MAD, while a restraint kept the layers from polarising along the normal. This one was chosen from 8 that r²SCAN relaxed, by their energies, gaps, built-in fields and odd coordinations. It was quenched as InGaZnO₄, and In then replaced half of the Ga, evenly in depth and on the sites with more neighbours. r²SCAN aged it by keeping whichever of 812 local disturbances lowered it, and relaxed its atoms and its period at a fixed area. The glass rearranged on that replacement, with atoms moving by up to 2.3 Å, so a site may have other neighbours than in the InGaZnO₄ stack. The disorder of so small a cell leaves a built-in field of about 0.4 V/nm in the amorphous In₃GaZn₂O₈, in r²SCAN. It is one model of many possible local structures.", "method": "Plane-wave PAW DFT in our DFT code, with waves that fade out about a cutoff of 510 eV and end at 561, the one k-point (¼, ¼, ¼) and 0.01 eV of Gaussian smearing. The meta-GGA r²SCAN and the screened hybrid HSE06 each relaxed all the atoms, at a fixed lattice. The learned potential PET-MAD, which knows no charge, relaxed 44 starts of the bare defect and 111 with the passivant, and proposed their forms. Rough neutral single points, and then the relaxed states' orbitals, suggested which charges could be stable with the Fermi level between about -0.2 and 2.5 eV on HSE06's scale below. No charge past ±4 was tried, nor past ±2 in a cell that differs from the clean one only by an O atom or an added H. r²SCAN relaxed the likeliest forms, and any that were built by rule, with the charge +2, +1, 0 or −1 when bare and +1 or 0 with the passivant. In each charge that the bare defect or the passivated one held, it also relaxed any new form among the lowest two that another learned potential found from those forms and 32 or more distortions. For the bare and the passivated defect that search had two rounds, whose starts and forms are counted together, repeats included. The second had more and other distortions, and handed up to twice as many forms to r²SCAN. HSE06 relaxed the lowest of them, and further starts. Each charge's lowest state was then solved again with a free spin and a search for lower electronic states. A charge counts only if it stays at the defect, and its periodic images are removed by this study's own solution of Komsa and Pasquarello's model for layered dielectrics. The single points are only of the charges that HSE06 holds. So small a cell can't show a shallow level. A layer's band edges are calculated apart, in the same functional on a k-mesh, and lined up by the potential at its inner atoms. They are the bulk material's, and lack a thin layer's confinement, though a monolayer's are those of the lone sheet. A crystal's have r²SCAN's shift from spin–orbit coupling, which nothing else has, and a glass's lie in the tails of its bands. No energy has vibrations or temperature.", "known_errors": "Against 10 measured activation energies of H₂'s reaction with dangling bonds and of the H's loss, with zero-point terms, HSE06 was 0.35 eV off on average (16% of their size). That missed our marks, but beat predicting no change between like cases. The others' mean misses were: HISS 0.36 eV (17%), r²SCAN 0.39 eV (18%). At the Si and Ge of a channel, its barriers counted from H₂ in the gas were on average 0.33 eV too low (21%), and its energies to free an H atom 0.48 eV too high (18%). Some of the measured barriers count from H₂ dissolved in the oxide, which could move that first error by 0.1 eV (6%) either way. Those are all in Si, SiGe, SiC or SiO₂, and no other material's, passivant's or step's energy was checked. r²SCAN's anharmonic X–H stretches were on average 2.6% from 12 measured ones, some of them on free surfaces. That failed our check, as it did no better between like cases than predicting no change. Against 10 measured levels of dangling bonds at Si and SiC under SiO₂, HSE06 was 0.58 eV off on average (28% of the gap). That failed our check, as it did no better between like cases than predicting no change. On Si its +1/0 levels were on average 0.31 eV too low (28%), and its 0/−1 levels 0.13 eV too high (12%). On SiC those of a C adatom over a second-layer C, which may not be the measured centre, were 2.01 eV too high (62%). Against 46 measured levels of main-group defects in bulk crystals, placed in the middle of such stacks' channels, HSE06 gave a value for 43, and was 0.13 eV off on average (7% of the gap). That missed our marks, but beat predicting no change between like cases. Against 24 measured levels of transition metals placed likewise, HSE06 was 0.18 eV off on average (13% of the gap). That passed our check. Against 9 measured levels in insulators, which are less surely assigned, HSE06 gave a value for 7, and was 0.54 eV off on average (8% of the insulator's calculated gap), mostly too low. That missed our marks, but beat predicting no change between like cases. Against 36 measured valence offsets at insulators, HSE06 was 0.73 eV off on average (36% of their size), mostly too low. That missed our marks, but beat predicting no change between like cases. HSE06's isotropic hyperfine couplings were a median of 22% from 9 measured ones. That missed our marks, but beat predicting no change between like cases. A 4×4 k-mesh moved r²SCAN's formation energies of seven defects by up to 0.03 eV (about 1%) in a stack on Si that is 12 Å wide, and a Si vacancy's by 0.18 eV (about 5%) in one of 11 Å. The search for forms had one round unless the method says two, and it can miss a lower one, above all in a glass. After one round, a harder search put some charge over 0.1 eV lower in r²SCAN in 18 of 70 random defects, by 0.55 eV on average (19% of those formation energies) and up to 1.3. After two, a third round did so in 8 of 50 others, by 0.47 eV on average (23% of those formation energies) and up to 1.0. A state with fewer than two unpaired electrons had our DFT code's light search for lower electronic states, and its standard one lowered none of 180 such states. In 139 defects, VASP's r²SCAN levels on the same structures differed by 0.02 eV on average (0.8% of the first layer's HSE06 gap). In 73 cases drawn at random, a wider search from another seed found a passivated form over 0.1 eV lower in r²SCAN for 21, by up to 3.44 eV (74% of its binding energy). In 69 cases, VASP's r²SCAN binding energy on the same structures differed by 0.03 eV on average (0.5%).", "notes": ["The lone interstitial: In HSE06's charge +1 it brings the new bonds Zn49–O99 and O123–H261. In charge −1 the atoms ended in different forms in HSE06 and r²SCAN, so part of their difference is one of structure.", "Bare: In HSE06's charge 0 the stack has rebonded well beyond the defect, and an atom over 5 Å away has moved by over 1 Å. Its energy and levels include that rearrangement.", "Bare: None of the other charges that were tried gave HSE06 a deep level in that range. This cell can't show a shallow level.", "With the passivant: Other charges were tried only in r²SCAN, which gave none that HSE06 took up. This cell can't show a shallow level."], "conventions": "Edges, levels and orbitals count from each functional's own valence edge of amorphous In₃GaZn₂O₈, where that layer comes nearest to the bare defect, though a lone interstitial inside that layer counts from the edge at its own place. A built-in field makes that edge vary with depth, which moves any energy that changes the charge. A binding energy is what it takes to remove the passivant, and a reaction energy is negative where passivation gives energy off. An energy at an edge or at mid-gap has the Fermi level there in amorphous In₃GaZn₂O₈, and each defect in its lowest held charge. Atoms keep their numbers in the clean stack, added ones follow those, and z runs across the layers. Each near atom is at its periodic image nearest the defect, so a bond may cross the cell's edge. An IAO charge is an atom's charge in our DFT code's intrinsic atomic orbitals.", "band_edges_eV": {"HSE06": {"amorphous In₃GaZn₂O₈": {"valence": 0.0, "conduction": 2.26}, "amorphous HfO₂": {"valence": -0.14, "conduction": 5.42}}, "HISS": {"amorphous In₃GaZn₂O₈": {"valence": 0.0, "conduction": 3.19}, "amorphous HfO₂": {"valence": -0.17, "conduction": 6.18}}, "TASK": {"amorphous In₃GaZn₂O₈": {"valence": 0.0, "conduction": 2.07}, "amorphous HfO₂": {"valence": -0.31, "conduction": 5.01}}, "r²SCAN": {"amorphous In₃GaZn₂O₈": {"valence": 0.0, "conduction": 1.18}, "amorphous HfO₂": {"valence": -0.24, "conduction": 4.2}}}, "binding_energy_eV": {"against a free H atom": {"at the valence edge": {"HSE06": 5.59, "HISS": 6.17, "r²SCAN": 4.69}, "at mid-gap": {"HSE06": 4.45, "HISS": 4.58, "r²SCAN": 4.1}, "at the conduction edge": {"HSE06": 3.32, "HISS": 2.99, "r²SCAN": 3.51}}}, "reaction_energy_at_mid-gap_eV": {"exchanging atoms with H₂ molecules": {"HSE06": -2.19, "HISS": -2.32, "r²SCAN": -1.77}}, "effect on the gap of amorphous In₃GaZn₂O₈": {"bare, it is neutral across the gap; with the passivant, it has the charge +1 across the gap, as a fixed charge or an ionised donor": ["HSE06", "HISS", "r²SCAN"]}, "lowest_held_charges_as_the_Fermi_level_rises_through_that_gap": {"bare": {"HSE06": ["0"], "HISS": ["0"], "TASK": ["0"], "r²SCAN": ["0"]}, "passivated": {"HSE06": ["+1"], "HISS": ["+1"], "r²SCAN": ["+1"]}}, "charge_transition_levels_eV": {"bare": "No deep level was found.", "passivated": "No deep level was found."}, "agreement_of_the_functionals": {"spread_of_the_binding_energy_at_mid-gap": "0.48 eV, or 11% of HSE06's binding energy", "all_give_the_reaction_with_the_elements_one_sign": true, "all_give_one_effect_on_the_gap": true}, "bare_at_mid-gap_in_HSE06": [{"charge": "0", "net_spin_moment_mu_B": 0, "atoms": [{"atom": "Al261", "bonds_angstrom": {"O220": 1.837, "O235": 1.855, "O115": 1.912, "O66": 1.942, "O119": 2.002}, "iao_charge": 1.21}, {"atom": "In5", "bonds_angstrom": {"O250": 2.078, "O249": 2.082, "O260": 2.116, "O105": 2.124, "O218": 2.184}, "iao_charge": 1.21, "iao_charge_in_the_clean_stack": 1.2}, {"atom": "O191", "bonds_angstrom": {"Ga11": 1.809, "Zn41": 1.936, "In26": 2.118}, "bond_angles_degrees": [108.9, 112.9, 122.8], "iao_charge": -0.96, "iao_charge_in_the_clean_stack": -0.92}, {"atom": "O195", "bonds_angstrom": {"In2": 2.1, "Hf143": 2.153, "In15": 2.159, "Hf144": 2.517}, "bond_angles_degrees": [84.3, 90.8, 95.3, 103.9, 115.6, 140.5], "iao_charge": -0.83, "iao_charge_in_the_clean_stack": -0.85}, {"atom": "In9", "bonds_angstrom": {"O132": 2.032, "O65": 2.104, "O260": 2.112, "O83": 2.25, "O121": 2.311, "O250": 2.332}, "iao_charge": 1.18, "iao_charge_in_the_clean_stack": 1.18}, {"atom": "O218", "bonds_angstrom": {"Ga20": 1.998, "In15": 2.052, "In5": 2.184}, "bond_angles_degrees": [102.0, 106.5, 140.2], "iao_charge": -0.85, "iao_charge_in_the_clean_stack": -0.91}, {"atom": "Zn42", "bonds_angstrom": {"O235": 1.896, "O249": 1.929, "O112": 2.021, "O196": 2.13}, "bond_angles_degrees": [80.6, 96.6, 103.2, 118.6, 120.4, 127.3], "iao_charge": 1.53, "iao_charge_in_the_clean_stack": 1.53}, {"atom": "O260", "bonds_angstrom": {"Ga16": 1.845, "In9": 2.112, "In5": 2.116}, "bond_angles_degrees": [86.2, 116.6, 153.9], "iao_charge": -0.84, "iao_charge_in_the_clean_stack": -0.95}], "new_bonds_angstrom": {"In5–O218": 2.18, "In5–O260": 2.12, "Zn42–O196": 2.13, "O66–Al261": 1.94, "O115–Al261": 1.91, "O119–Al261": 2.0, "Hf144–O195": 2.52, "O220–Al261": 1.84, "O235–Al261": 1.86}, "broken_bonds_angstrom": {"In5–O191": 3.29, "In5–O195": 3.54, "In9–O218": 3.14, "Zn42–O218": 2.85, "Zn42–O260": 3.65}, "largest_move_of_a_host_atom_angstrom": {"within 5 Å": 1.32, "beyond": 1.07}, "included_correction_for_periodic_images_eV": -0.01}], "passivated_in_HSE06": [{"charge": "+1", "net_spin_moment_mu_B": 0, "atoms": [{"atom": "Al261", "bonds_angstrom": {"O115": 1.836, "O66": 1.851, "O220": 1.894, "O196": 1.967, "O119": 1.971}, "iao_charge": 1.26}, {"atom": "H262", "bonds_angstrom": {"O235": 0.971}, "iao_charge": 0.37}, {"atom": "In30", "bonds_angstrom": {"O79": 2.043, "O116": 2.105, "O83": 2.166, "O197": 2.191, "O115": 2.223}, "iao_charge": 1.19, "iao_charge_in_the_clean_stack": 1.18}, {"atom": "O66", "bonds_angstrom": {"Al261": 1.851, "Zn48": 2.023, "In25": 2.104}, "bond_angles_degrees": [100.0, 122.8, 136.6], "iao_charge": -0.95, "iao_charge_in_the_clean_stack": -0.93}], "new_bonds_angstrom": {"O66–Al261": 1.85, "O115–Al261": 1.84, "O119–Al261": 1.97, "O196–Al261": 1.97, "O220–Al261": 1.89, "O235–H262": 0.97}, "broken_bonds_angstrom": {"In30–O66": 2.8}, "largest_move_of_a_host_atom_angstrom": {"within 5 Å": 0.47, "beyond": 0.16}, "included_correction_for_periodic_images_eV": 0.05, "near_atoms_angstrom": {"O235": [1.29, 0.86, 0.0], "Al261": [-0.63, -1.38, 0.47], "H262": [0.63, 1.38, -0.47], "O119": [-1.91, 0.1, 0.28], "O220": [-0.92, -1.36, -1.4], "Ga8": [-1.68, 1.89, 0.68], "O66": [0.91, -2.42, 0.59], "O196": [-0.8, -0.91, 2.37], "O112": [-0.4, 1.91, 2.01], "O253": [-0.8, 2.67, -0.72], "Zn42": [1.7, 1.8, 1.75], "Ga18": [-2.69, -0.4, -1.36], "In22": [2.9, 0.27, -1.18], "O115": [-1.78, -2.77, 0.78], "O222": [-0.29, 0.86, -3.59], "In24": [-1.58, 2.36, -2.63], "In25": [1.59, -3.62, -0.99], "In34": [-2.87, -1.69, 2.5], "Zn56": [0.48, 4.14, -0.33], "Zn48": [2.17, -3.0, 2.05], "In30": [-0.67, -4.62, 1.3], "O118": [2.0, 4.14, -1.54], "O83": [0.61, 4.65, 1.58], "O116": [-0.18, -4.99, -0.71], "O79": [-0.45, -3.89, 3.2], "O197": [-1.85, 4.94, 2.46]}}], "hydrogen's_vibrations_in_r²SCAN": {"charge": "+1", "stretches_with_only_that_bond's_atoms_moving_per_cm": [{"bond": "O235–H262", "length_angstrom": 0.976, "with_H": {"harmonic": 3516, "anharmonic_fundamental": 3270}, "with_D": {"harmonic": 2560, "anharmonic_fundamental": 2430}}], "harmonic_modes_of_its_H_with_all_other_atoms_held_per_cm": [775, 980, 3409], "their_zero_point_energy_eV": {"H": 0.32, "D": 0.226}}, "higher_forms_with_the_passivant": {"charge +1": {"r²SCAN": [{"eV_higher": 0.22, "net_spin_moment_mu_B": 0, "new_bonds_angstrom": {"O66–Al261": 1.93, "O115–Al261": 1.91, "O119–Al261": 1.97, "O196–Al261": 2.0, "O220–Al261": 1.91, "O235–Al261": 2.2, "O235–H262": 0.97}}, {"eV_higher": 0.26, "net_spin_moment_mu_B": 0, "new_bonds_angstrom": {"Zn52–O220": 2.17, "O66–Al261": 1.79, "O115–Al261": 1.8, "O119–Al261": 1.85, "O196–Al261": 1.82, "O235–H262": 0.97}, "broken_bonds_angstrom": {"In30–O66": 3.01}}, {"eV_higher": 0.34, "net_spin_moment_mu_B": 0, "new_bonds_angstrom": {"In5–O218": 2.22, "In5–O260": 2.12, "Zn42–O196": 2.1, "O66–Al261": 1.87, "O115–Al261": 1.87, "O119–Al261": 1.98, "Hf144–O195": 2.53, "O196–Al261": 2.04, "O220–Al261": 1.89, "O235–Al261": 2.22, "O235–H262": 0.98}, "broken_bonds_angstrom": {"In5–O191": 3.24, "In5–O195": 3.53, "In30–O66": 2.7, "Zn42–O218": 2.59, "Zn42–O260": 3.57}}, {"eV_higher": 0.52, "net_spin_moment_mu_B": 0, "new_bonds_angstrom": {"O66–Al261": 2.07, "O66–H262": 0.98, "O115–Al261": 2.05, "O119–Al261": 1.96, "O196–Al261": 2.01, "O220–Al261": 1.92, "O235–Al261": 1.92}, "broken_bonds_angstrom": {"In30–O66": 3.13}}, {"eV_higher": 0.74, "net_spin_moment_mu_B": 0, "new_bonds_angstrom": {"In5–O218": 2.19, "In5–O260": 2.15, "Zn42–O196": 2.11, "O66–Al261": 1.94, "O69–H262": 1.0, "O115–Al261": 1.9, "O119–Al261": 2.02, "Hf144–O195": 2.52, "O220–Al261": 1.84, "O235–Al261": 1.87}, "broken_bonds_angstrom": {"In5–O191": 3.21, "In5–O195": 3.52, "Zn42–O218": 2.83, "Zn42–O260": 3.63}}, {"eV_higher": 1.14, "net_spin_moment_mu_B": 0, "new_bonds_angstrom": {"In5–O260": 2.21, "O66–Al261": 1.87, "O115–Al261": 2.0, "O119–H262": 1.0, "Hf144–O195": 2.51, "O196–Al261": 1.98, "O220–Al261": 1.94, "O235–Al261": 1.89}, "broken_bonds_angstrom": {"In5–O191": 2.82, "In5–O195": 3.43, "Zn42–O260": 2.87, "Zn47–O188": 2.39}}]}}, "charges_tried_and_not_held_with_the_passivant": {"r²SCAN": {"0": "an electron lay in the stack's own empty states, wholly or in part"}}, "run_times": ["r²SCAN relaxation in our DFT code, 62 runs (260 to 261 atoms): 127 to 1,520 s each on 16 vCPUs (AMD EPYC, Intel Xeon).", "search of the defect's forms with the learned potential PET-MAD, 6 runs (260 to 261 atoms): 197 to 1,167 s each on 16 vCPUs (AMD EPYC, Intel Xeon).", "r²SCAN single point with a search for lower states in our DFT code, 7 runs (260 to 261 atoms): 198 to 250 s each on 32 vCPUs (AMD EPYC, Intel Xeon).", "r²SCAN rough single points on the proposed forms in our DFT code, 20 runs (260 to 261 atoms): 48 to 427 s each on 16 vCPUs (AMD EPYC, Intel Xeon).", "relaxations with a learned potential, and not DFT, 11 runs (260 to 261 atoms): 8 to 17 s each on one shared H100.", "HSE06 relaxation in our DFT code, 9 runs (260 to 261 atoms): 21 to 49 s each on one H200.", "HSE06 single point with a search for lower states in our DFT code (260 atoms): 1,199 s on 32 vCPUs (AMD EPYC).", "HSE06 single point with a search for lower states in our DFT code, 2 runs (260 to 261 atoms): 68 to 71 s each on one H100.", "HISS single point with a search for lower states in our DFT code (260 atoms): 86 s on one H100.", "HISS single point with a search for lower states in our DFT code (260 atoms): 1,479 s on 32 vCPUs (AMD EPYC).", "TASK single point with a search for lower states in our DFT code, 2 runs (260 atoms): 177 to 203 s each on 32 vCPUs (AMD EPYC).", "HSE06 single point with a search for lower states in our DFT code, 3 runs (261 atoms): 56 to 66 s each on one H200.", "HISS single point with a search for lower states in our DFT code (261 atoms): 81 s on one H200.", "r²SCAN displacements of hydrogen in our DFT code (261 atoms): 871 s on 16 vCPUs (Intel Xeon).", "HSE06 relaxation in our DFT code (261 atoms): 25 s on one H100."]}